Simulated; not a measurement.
{"material": "amorphous Si₅₉Al₃₂Zr₉ oxynitride with 32% N", "family": "silicate glasses and oxynitrides", "design": {"base": "Si", "second": "Al", "second_percent": 32, "third": "Zr", "third_percent": 9, "fourth": null, "fourth_percent": 0, "nitrogen": 32}, "nominal_atomic_percent": {"Al": 12.37, "N": 19.63, "O": 41.71, "Si": 22.81, "Zr": 3.48}, "method": "One cell of this glass, which learned potentials quenched from the melt and DFT then relaxed. One cell's values scatter about the glass's. Springs kept the hot anions from pairing. So fast a quench leaves more disorder than a real glass has, and the composition may really crystallise or unmix. VASP then calculated the cells in r²SCAN+rVV10 at one k-point, without spin. A cell counts as relaxed if no force is over 0.15 eV/Å. A learned potential proposes how the ions follow a strain or a field, and directions in which it slides are pinned. That can leave one cell's modulus a fifth too high. The moduli are Voigt's averages, an upper bound. Neighbours are counted within 1.32 times the cation's usual distance to its three nearest anions, and their means are over the cations. The mean bond length averages each kind of bond's median. The formation energy is from the elements' crystals and molecules, whose runs had their own cutoff and k-meshes, with no correction. The electrons' responses are plain r²SCAN's. The spectrum is of independent electrons on a finer mesh, with the empty bands raised by HSE06's shift. Tauc's line is fitted where α is 30,000 to 200,000 per cm, and no gap is given where it ends well below the cells' lowest transitions. The index is at 633 nm, from ε∞ in a finite field, with that spectrum's dispersion.", "check_against_measurements": {"summary": "Against measurements on dense films and bulk glasses of oxides and oxynitrides, this method's mean error, and its root-mean-square error in a change, were: density 1% low and 5% (45 cases); Young's modulus 18% low and 21% (29 cases); index 1% high and 3% (34 cases); dielectric constant κ 3% low and 37% (76 cases); Tauc gap 13% low and 23% (31 cases, and 1 with no value). Over amorphous materials of all sorts, they were 1% high and 2% for 50 bond lengths, and 1% high and 13% for 53 coordination numbers. No formation energy or thermal conductivity was compared.", "properties": {"density": {"bar": "met", "least_change_taken_as_resolved": "12%"}, "Young's modulus": {"bar": "missed, with an error in a change of 21% (23% among films), against a bar of 11% and 64% for predicting no change", "least_change_taken_as_resolved": "26%"}, "refractive index": {"bar": "missed, with an error in a change of 4.1% among films, against a bar of 3.5% and 19% for predicting no change", "least_change_taken_as_resolved": "7%"}, "dielectric constant κ": {"bar": "missed, with an error in a change of 37% (45% among films), against a bar of 15% and 90% for predicting no change", "least_change_taken_as_resolved": "45%"}, "Tauc gap": {"bar": "missed, with an error in a change of 23%, against a bar of 9% and 39% for predicting no change", "least_change_taken_as_resolved": "26%"}, "mean bond length": {"bar": "missed, with an error in a change of 2.7% among films, against a bar of 2% and 22% for predicting no change", "least_change_taken_as_resolved": "4%"}, "mean coordination number": {"bar": "missed, with an error in a change of 13% (15% among films), against a bar of 10% and 69% for predicting no change", "least_change_taken_as_resolved": "17%"}}}, "atoms_in_the_cell": {"Al": 12, "N": 20, "O": 42, "Si": 23, "Zr": 4}, "density_g_per_cm3": 3.211, "youngs_modulus_gpa": 143.797, "mean_coordination": 4.231, "mean_bond_length_angstrom": 1.779, "formation_energy_ev_per_atom": -2.409, "static_dielectric_constant": 8.745, "refractive_index": 1.83, "tauc_gap_ev": 3.692, "bulk_modulus_gpa": 105.631, "shear_modulus_gpa": 56.475, "electronic_dielectric_constant": 3.264, "hse06_gap_between_levels_at_gamma_ev": 4.034, "failures": [], "structure_from_the_learned_potential": {"cubic_cell_side_angstrom": 10.581, "positions_angstrom": {"Al": [[7.321, 2.878, 1.251], [8.149, 8.814, 7.767], [2.325, 2.629, 5.194], [5.125, 3.903, 6.813], [10.102, 3.27, 0.106], [2.596, 8.364, 4.879], [5.503, 9.329, 3.144], [7.059, 0.089, 6.303], [5.765, 6.534, 2.583], [7.021, 5.987, 7.127], [10.313, 9.473, 4.047], [1.418, 6.61, 3.219]], "N": [[0.862, 2.581, 3.998], [5.505, 3.011, 1.762], [9.812, 0.393, 2.924], [4.576, 7.252, 10.061], [8.028, 1.214, 5.278], [7.892, 0.056, 8.018], [8.435, 3.85, 0.14], [2.136, 0.596, 2.366], [5.487, 5.435, 4.006], [3.459, 4.201, 5.839], [4.704, 5.532, 1.341], [1.895, 1.66, 6.734], [7.988, 2.685, 2.951], [4.168, 1.094, 0.156], [6.734, 3.58, 5.864], [6.888, 1.056, 0.611], [2.164, 6.779, 1.486], [2.739, 6.431, 4.675], [4.878, 0.321, 2.59], [2.383, 9.378, 6.458]], "O": [[3.31, 4.146, 3.259], [0.12, 10.346, 5.511], [0.249, 5.318, 3.48], [8.144, 5.107, 8.132], [6.409, 8.006, 3.871], [7.969, 6.433, 10.326], [2.908, 3.441, 0.967], [3.448, 4.952, 9.509], [4.377, 8.386, 7.667], [0.563, 10.272, 8.127], [9.653, 7.971, 7.595], [5.827, 9.542, 9.525], [3.54, 0.333, 8.332], [9.819, 1.697, 9.485], [9.76, 9.868, 10.391], [2.084, 2.767, 9.086], [5.295, 10.562, 6.538], [7.95, 8.342, 1.378], [0.941, 7.32, 9.749], [1.846, 6.43, 7.236], [9.09, 8.244, 4.074], [6.076, 4.772, 9.728], [3.488, 1.48, 4.622], [4.466, 2.574, 7.874], [3.781, 9.413, 4.116], [10.058, 6.591, 1.282], [0.212, 2.341, 1.335], [7.535, 8.974, 6.033], [0.941, 4.444, 5.813], [7.719, 6.4, 5.51], [4.793, 7.993, 2.09], [5.369, 5.554, 7.255], [7.066, 2.355, 8.81], [1.13, 8.314, 3.86], [7.542, 6.002, 2.353], [0.866, 4.69, 10.445], [7.346, 10.401, 3.105], [6.847, 7.61, 8.176], [3.035, 9.186, 0.617], [9.166, 3.858, 5.046], [1.534, 0.518, 10.348], [9.128, 2.529, 7.272]], "Si": [[3.948, 9.837, 7.117], [4.79, 5.583, 10.238], [8.442, 1.617, 8.42], [3.941, 5.114, 4.41], [1.219, 0.13, 6.592], [2.802, 0.214, 0.745], [2.976, 1.902, 8.007], [2.387, 3.944, 10.14], [5.421, 8.133, 8.897], [0.872, 6.39, 0.464], [3.625, 7.696, 0.923], [0.152, 0.284, 9.63], [4.167, 4.014, 1.864], [0.636, 1.524, 2.663], [7.738, 7.875, 4.819], [3.465, 0.407, 3.468], [8.431, 6.808, 1.222], [7.705, 4.951, 9.663], [2.214, 5.423, 6.069], [0.116, 4.029, 4.438], [5.326, 1.358, 1.383], [8.246, 1.146, 3.615], [8.224, 2.773, 5.956]], "Zr": [[8.336, 10.229, 1.242], [0.926, 8.012, 7.96], [7.281, 4.45, 4.034], [5.664, 0.919, 9.239]]}}, "structure_relaxed_by_dft": {"cubic_cell_side_angstrom": 10.575, "positions_angstrom": {"Al": [[7.33, 2.866, 1.256], [8.155, 8.799, 7.762], [2.314, 2.635, 5.201], [5.12, 3.903, 6.819], [10.103, 3.265, 0.104], [2.607, 8.362, 4.874], [5.541, 9.35, 3.137], [7.061, 0.088, 6.307], [5.768, 6.55, 2.584], [7.019, 5.978, 7.123], [10.312, 9.465, 4.037], [1.407, 6.617, 3.216]], "N": [[0.855, 2.574, 3.998], [5.511, 3.029, 1.748], [9.803, 0.386, 2.917], [4.581, 7.251, 10.036], [8.026, 1.218, 5.287], [7.924, 0.043, 8.009], [8.434, 3.837, 0.141], [2.137, 0.588, 2.363], [5.483, 5.443, 4.005], [3.461, 4.194, 5.834], [4.678, 5.565, 1.335], [1.876, 1.667, 6.744], [7.996, 2.685, 2.958], [4.154, 1.095, 0.153], [6.727, 3.593, 5.859], [6.876, 1.062, 0.612], [2.161, 6.777, 1.494], [2.739, 6.43, 4.676], [4.881, 0.341, 2.594], [2.38, 9.389, 6.452]], "O": [[3.312, 4.141, 3.257], [0.12, 10.337, 5.499], [0.247, 5.324, 3.494], [8.131, 5.083, 8.122], [6.417, 7.995, 3.862], [7.964, 6.419, 10.306], [2.913, 3.448, 0.97], [3.429, 4.959, 9.498], [4.386, 8.385, 7.628], [0.544, 10.264, 8.121], [9.652, 7.951, 7.569], [5.828, 9.54, 9.499], [3.521, 0.328, 8.336], [9.81, 1.684, 9.492], [9.752, 9.842, 10.396], [2.071, 2.764, 9.1], [5.3, 0.015, 6.569], [7.926, 8.335, 1.364], [0.941, 7.316, 9.744], [1.851, 6.415, 7.242], [9.097, 8.228, 4.072], [6.067, 4.751, 9.735], [3.463, 1.475, 4.627], [4.446, 2.579, 7.875], [3.803, 9.404, 4.121], [10.047, 6.588, 1.288], [0.225, 2.335, 1.327], [7.528, 8.968, 6.028], [0.951, 4.422, 5.809], [7.716, 6.397, 5.513], [4.82, 8.011, 2.075], [5.364, 5.551, 7.274], [7.05, 2.338, 8.786], [1.139, 8.321, 3.851], [7.536, 5.997, 2.349], [0.856, 4.692, 10.445], [7.338, 10.38, 3.118], [6.848, 7.599, 8.157], [3.044, 9.168, 0.612], [9.155, 3.862, 5.052], [1.536, 0.502, 10.332], [9.124, 2.536, 7.281]], "Si": [[3.942, 9.844, 7.109], [4.783, 5.584, 10.217], [8.441, 1.605, 8.418], [3.939, 5.113, 4.405], [1.207, 0.136, 6.589], [2.799, 0.2, 0.746], [2.957, 1.9, 8.014], [2.379, 3.948, 10.142], [5.42, 8.127, 8.869], [0.873, 6.393, 0.471], [3.64, 7.672, 0.923], [0.147, 0.269, 9.631], [4.173, 4.028, 1.86], [0.638, 1.517, 2.659], [7.739, 7.871, 4.816], [3.469, 0.402, 3.469], [8.422, 6.801, 1.211], [7.699, 4.926, 9.658], [2.216, 5.415, 6.067], [0.11, 4.021, 4.437], [5.312, 1.374, 1.377], [8.249, 1.146, 3.625], [8.219, 2.776, 5.962]], "Zr": [[8.324, 10.224, 1.246], [0.931, 8.01, 7.952], [7.27, 4.458, 4.038], [5.642, 0.918, 9.225]]}}, "run_times": ["melt and quench on the learned potential PET-MAD-S 1.6 (with VASP's single points, to correct its pressure), 6 runs (98 to 101 atoms): 5,999 to 6,560 s each on 4 vCPUs (AMD EPYC).", "r²SCAN+rVV10 relaxation in VASP, 6 runs (98 to 101 atoms): 351 to 848 s each on 16 vCPUs (AMD EPYC).", "r²SCAN response to a field in VASP, 4 runs (98 to 101 atoms): 1,294 to 1,784 s each on 16 vCPUs (AMD EPYC).", "r²SCAN+rVV10 force constants in VASP, 4 runs (98 to 101 atoms): 398 to 785 s each on 16 vCPUs (AMD EPYC, Intel Xeon).", "r²SCAN+rVV10 elastic constants in VASP, 6 runs (98 to 101 atoms): 833 to 1,848 s each on 16 vCPUs (AMD EPYC).", "HSE06 levels in VASP, 4 runs (98 to 101 atoms): 140 to 251 s each on 16 vCPUs (AMD EPYC).", "r²SCAN optical spectrum in VASP, 4 runs (98 to 101 atoms): 554 to 1,390 s each on 16 vCPUs (AMD EPYC)."]}